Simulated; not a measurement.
{"step": "HCO* → CO* + H*", "face": "IrAl(110)", "about": "Part of a network of reactions for the thermal atomic layer deposition of IrAl on itself. The slab was cut from the crystal at rev-vdW-DF2's lattice (a = 3.006 Å), and is 6.5 Å thick, with its lowest 50% of atoms held and Al and Ir outermost. In rev-vdW-DF2 it had the lowest surface energy, by only 1 to 3%, of 8 endings of 5 low-index faces that aren't polar, each in its smallest cell, at chemical potentials midway between those of the film's equilibria with its two neighbouring solids. In rev-vdW-DF2's tests of this slab with Cl, CO and an adatom, a finer k-mesh than the energies' moved an energy of adsorption by up to 0.04 eV (2.2%), a wider cell (where the site was the same) by 0.02 eV (1.0%), and more held layers by 0.08 eV (4.1%), where the percentages are of those energies' mean size.", "method": "Plane-wave PAW DFT in our DFT code. rev-vdW-DF2 made the structures and vibrations, from starts that learned potentials proposed, and r²SCAN+rVV10, optB88-vdW and RPBE are single points on those structures. optB88-vdW is close kin to rev-vdW-DF2, so their agreement shows little, and RPBE has no dispersion, so it binds large fragments too weakly. A star marks what is adsorbed. Each fragment is alone in its cell on a clean face, where a film that grows is crowded and rough. Energies are electronic, with no zero-point energy unless they say so. The slab is Al32Ir32, with its lowest 32 atoms held, in a cell of 1.02 nm² by 22.5 Å, with a dipole correction. Its k-mesh is 2×2 shifted for structures and 3×3 for energies, which are extrapolated from a Gaussian smearing of 0.2 eV. Each energy had a search for lower electronic states. rev-vdW-DF2's also tested for a magnet, and the other methods have spin only where it found one. Wavenumbers are with the slab held still, so by the reduced mass the stretch of a bond to one of its atoms is too low, by up to about half where that atom is much the lighter. Reactants and products are each at their lowest found, and apart, from runs that aren't among those timed here. Atoms count as bonded within 1.22 times the sum of their covalent radii plus 0.1 Å, and hollows of different stacking aren't told apart.", "search": "The learned potential PET-MAD began 18 scans and 40 guesses with the bonds half made, and refined the lowest, which it also tried at 24 other places. Another learned potential climbed from 32 copies of the lowest tops. DFT tried 2 of the lowest paths, and a lower one may exist. Moves between sites and conformers are taken to be faster than the step. One calculator jumped between all these structures, which is the likely cause of any warning on its trajectory's energy.", "known_errors": ["Against 15 barriers of small molecules on Ru, Rh, Ir and NiAl, derived from measurements (three are those of functionals that match molecular beams, one of them RPBE), the mean absolute error was 0.41 eV (46% of the mean size) in rev-vdW-DF2, 0.50 (55%) in r²SCAN+rVV10, 0.35 (39%) in optB88-vdW and 0.16 (18%) in RPBE. On average rev-vdW-DF2 put the 7 from the gas 0.56 eV (77%) too low, the 5 splittings on the surface 0.29 eV (31%) too low and the 3 recombinations 0.28 eV (22%) too high. In rev-vdW-DF2, 29 differences between them of over 0.2 eV (0.87 on average) were 58% off, and 86% had the right sign. So rev-vdW-DF2 missed our pass mark (0.2 eV and 25%, with differences under 50% off and 85% right in sign). RPBE met it. Trends between faces are barely tested. No measured case had a halogen, a precursor or a large ligand, or was on Mo or a silicide.", "A random 162 steps were searched again on PET-MAD alone, about three times as hard and from another seed. In rev-vdW-DF2 its top was over 0.1 eV lower (about 14% of a typical barrier) in 24, and that much higher in 11. Only 10 of the lower ones were converged saddles that lead to the products, and those were at most 0.5 eV lower.", "As a test of the program alone, VASP made r²SCAN+rVV10 single points on the same structures for 1099 steps of smaller fragments without spin. Its barriers differed from our DFT code's by a mean 0.004 eV (0.6% of their mean size), and by at most 0.03."], "outcome": "The top is a saddle that was converged on DFT's forces, with a negative curvature along its mode. DFT relaxations from its two sides gave the structures before and after it. Those could stop at 0.05 eV/Å, so either may be a shelf and no true minimum.", "top_above_the_reactants_eV": {"rev-vdW-DF2": 0.82, "r²SCAN+rVV10": 0.89, "optB88-vdW": 0.87, "RPBE": 0.71, "range": "0.18 eV, 22% of their mean size (0.07 eV without RPBE)"}, "reaction_energy_eV": {"rev-vdW-DF2": -1.11, "r²SCAN+rVV10": -1.27, "optB88-vdW": -1.03, "RPBE": -1.27, "range": "0.24 eV, 21% of their mean size (0.24 eV without RPBE)", "signs": "agree"}, "rates": {"about": "By transition-state theory, at kT/h over the highest in free energy of the top and the two sides, with no tunnelling, diffusion or count of equivalent paths. Where two fragments meet, a constant is per site, and is to be multiplied by both coverages. The adsorbate's atoms vibrate harmonically on a rigid slab, with imaginary modes and those under 50 cm⁻¹ raised to that, which understates the entropy of what is loosely bound.", "°C": [200, 300, 400], "forward": {"rev-vdW-DF2_zero_point_change_to_the_top_eV": -0.1, "rev-vdW-DF2_prefactor_over_the_top_at_300_°C_per_s": "2.1e+13", "log10_rate_constant_per_s": {"rev-vdW-DF2": [5.7, 7.1, 8.0], "r²SCAN+rVV10": [4.9, 6.4, 7.5], "optB88-vdW": [5.2, 6.6, 7.7], "RPBE": [6.9, 8.0, 8.9], "range": [2.0, 1.6, 1.4], "range_without_RPBE": [0.8, 0.7, 0.5]}}, "backward": {"rev-vdW-DF2_zero_point_change_to_the_top_eV": 0.01, "rev-vdW-DF2_prefactor_over_the_top_at_300_°C_per_s": "1.1e+12", "log10_rate_constant_per_s": {"rev-vdW-DF2": [-8.6, -5.0, -2.5], "r²SCAN+rVV10": [-11.0, -7.0, -4.2], "optB88-vdW": [-8.3, -4.7, -2.3], "RPBE": [-9.1, -5.4, -2.8], "range": [2.7, 2.3, 1.9], "range_without_RPBE": [2.7, 2.3, 1.9]}}}, "in_rev-vdW-DF2": {"apart": {"HCO*": "C to 1 Al and 1 Ir; O to 1 Al", "CO*": "C to 1 Ir", "H*": "H to 1 Ir"}, "along_the_path": {"before": {"eV_against_the_top_on_the_structures_mesh": -0.44, "parting_C1–H2_Å": 1.11, "bonded": "C to 1 Ir; O to 1 Ir"}, "top": {"eV_against_the_top_on_the_structures_mesh": 0.0, "parting_C1–H2_Å": 1.2, "bonded": "C to 1 Ir"}, "after": {"eV_against_the_top_on_the_structures_mesh": -1.89, "parting_C1–H2_Å": 3.16, "bonded": "C to 1 Ir; H to 1 Ir"}}, "at_the_top": {"bonds_to_the_slab_Å": {"C1–Ir(s)": [2.03]}, "own_bonds_Å": {"C1–H2": 1.2, "C1–O3": 1.2}, "bader_charge_e": -0.24, "bader_charges_e": {"C1": 0.79, "H2": 0.01, "O3": -1.05}, "work_function_eV": {"clean": 5.22, "with_it": 5.53}, "d_band_centre_of_the_bonded_atoms_when_clean_eV": -1.69, "largest_move_of_a_slab_atom_Å": 0.15, "wavenumbers_cm-1": "150i 44 242 305 380 782 1087 1702 1795", "structure_Å": "C1 0.00 0.00 1.83; H2 -0.69 -0.98 1.80; O3 0.31 0.44 2.90; Ir(s) 0.35 0.49 -0.11"}}, "run_times": ["a search for a fragment's poses with the learned potential PET-MAD (67 atoms): 96 s on 16 vCPUs (Intel Xeon).", "a search for a step's saddles with the learned potential PET-MAD (67 atoms): 842 s on 16 vCPUs (AMD EPYC).", "rev-vdW-DF2 search for a saddle and its ends in our DFT code, with the learned potential PET-MAD choosing the steps (67 atoms): 363 s on 16 vCPUs (AMD EPYC).", "rev-vdW-DF2 relaxation of a slab in our DFT code (64 atoms): 18 s on 16 vCPUs (AMD EPYC).", "rev-vdW-DF2 single point on a slab in our DFT code, with a search for lower electronic states, 3 runs (64 to 67 atoms): 18 to 325 s each on 16 vCPUs (AMD EPYC, Intel Xeon).", "r²SCAN+rVV10 single point on a slab in our DFT code, with a search for lower electronic states, 2 runs (64 to 67 atoms): 67 to 123 s each on 16 vCPUs (AMD EPYC).", "optB88-vdW single point on a slab in our DFT code, with a search for lower electronic states, 2 runs (64 to 67 atoms): 24 to 56 s each on 16 vCPUs (AMD EPYC, Intel Xeon).", "RPBE single point on a slab in our DFT code, with a search for lower electronic states, 2 runs (64 to 67 atoms): 18 to 24 s each on 16 vCPUs (AMD EPYC).", "searches for saddles and their ends with a learned potential, and not DFT (67 atoms): 30 s on one shared H100.", "rev-vdW-DF2 force constants of an adsorbate by finite differences in our DFT code (67 atoms): 152 s on 16 vCPUs (AMD EPYC)."]}